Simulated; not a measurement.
{"formula": "SnO2", "space_group": "P4_2/mnm", "property": "a dopant's or impurity's charge states, levels and formation energy", "of": {"defect": "Cu on Sn's site"}, "series": ["Guests on Sn's site in SnO2 (P4_2/mnm)", "Cu on Sn's site in different crystals"], "results": {"r²SCAN": {"method": {"name": "r²SCAN supercell at one k-point, searched from several starting structures in PBEsol, with more supplied afterwards, corrected for its size, and set against HSE06's band edges, with the energies of the states that are stable or nearly so from a larger supercell of 144 atoms", "program": "VASP 6.6.1 for the supercells and the alignment of the band edges, and our DFT code for the host's permittivities, gap in HSE06 and competing phases, with our own scripts for the search, the relaxations and the size correction", "known_error": "As it's run here, against 45 measured levels of 3d metals on a site (19 in Si or Ge), this method was 0.21 eV off on average, or 17% of the gap (101% at worst), and mostly too high, where guessing mid-gap is 24% off. Any that it didn't find in the gap (8) count as at its edge. That missed our pass mark, since it often mistook the change from one guest to another. As it's run here, 30 levels of 3d metals were 0.19 eV from measured ones on average, or 22% of their mean depth, and mostly too high. Any that it didn't find in the gap (1) count as at its edge. The tests of the method as it's run here weren't blind: the calculation, and our rules for which values count, were refined after results on those cases had been seen, though nothing was fitted to them. With earlier builds and no larger supercell, a blind test passed our mark on 28 levels of Ti to Cu, nearly all in tetrahedral semiconductors, whose depths were 0.18 eV from measured ones on average (21% of the mean depth), though both in gaps of over 3.5 eV were 0.8 eV too high. Formation energies were checked only for 8 interstitial 3d metals in Si, and were 0.43 eV (16%) from measured ones on average, and mostly too low.", "formation_energies": "They are VASP's, all lowered by 0.03 eV, which is our DFT code's difference from it on single points at a charge of −1, each with its own elements. That is because VASP's PAW files here are lighter."}, "values": {"host_band_gap_in_HSE06_eV": 2.85, "stable_charges": [1, 0, -1], "transition_levels": [{"charges": "+1/0", "above_valence_band_eV": 0.66, "below_conduction_band_eV": 2.19}, {"charges": "0/-1", "above_valence_band_eV": 1.04, "below_conduction_band_eV": 1.81}], "formation_energy_with_fermi_level_at_valence_band_top_eV": {"+2": 2.7, "+1": 2.61, "0": 3.27, "-1": 4.3, "-2": 7.39}, "formation_energy_with_fermi_level_in_mid_gap_eV": 2.88, "growth_for_these_energies": {"favours_the_defect": "most", "chemical_potentials_from_elements_at_0_K_eV": {"Cu": -0.47, "Sn": -3.41}, "in_equilibrium_with": ["O₂ gas at 1000 K and 1 bar", "solid CuO from the Materials Project"]}, "unpaired_electrons": {"+1": 0, "0": 1, "-1": 2}, "capture_of_a_carrier": {"charge_before": 0, "captures": "electron", "zero_phonon_line_eV": 1.82, "relaxation_energy_eV": 0.59, "mean_phonon_energy_meV": 70, "huang_rhys_factor": 8.5, "classical_barrier_to_nonradiative_capture_eV": 0.64, "emission_peak_if_radiative_eV": 1.23, "emission_width_at_300_K_eV": 0.51}, "further_charges_may_be_stable": true}, "bader_charges": {"method": "Bader's partition of r²SCAN's density in our DFT code, on VASP's structures and spins, in units of e. They are usually much smaller than formal charges.", "by_the_cell's_charge": {"+1": {"guest": 1.57, "atom_that_it_replaces": 2.63, "nearest_neighbours": [{"element": "O", "count": 6, "mean_charge": -1.08, "in_the_perfect_crystal": -1.31}]}, "0": {"guest": 1.56, "atom_that_it_replaces": 2.63, "nearest_neighbours": [{"element": "O", "count": 6, "mean_charge": -1.15, "in_the_perfect_crystal": -1.31}]}, "−1": {"guest": 1.54, "atom_that_it_replaces": 2.63, "nearest_neighbours": [{"element": "O", "count": 6, "mean_charge": -1.23, "in_the_perfect_crystal": -1.31}]}}}, "second_code": {"method": "Our DFT code repeated the stable states in r²SCAN as single points on VASP's structures and spins, with its own PAW files and its own energies of the elements. It then searched each for a lower electronic state, with the spin free and the atoms held. The structures, the band edges, any change in a larger supercell and any hydrogen-like estimate are taken from the first calculation, so those aren't checked.", "levels_above_valence_band": {"(+1/0)": {"VASP_eV": 0.66, "dft_eV": 0.68, "difference_as_percent_of_the_gap": 0.6}, "(0/−1)": {"VASP_eV": 1.04, "dft_eV": 1.04, "difference_as_percent_of_the_gap": 0.0}}, "formation_energy_from_the_elements_in_mid_gap": {"VASP_eV": 5.86, "dft_eV": 5.82, "difference_as_percent": -0.6}, "search_by_charge": {"+1": "It found no state more than 0.05 eV lower.", "0": "It found no state more than 0.05 eV lower.", "−1": "It found no state more than 0.05 eV lower."}}}, "HSE06": {"method": {"name": "HSE06 supercell at one k-point, with the atoms relaxed from where r²SCAN left them after a search in PBEsol, and also from where the other hybrid did, and from the structures that were supplied afterwards, and corrected for its size, with r²SCAN's changes of energy in a larger supercell of 144 atoms", "program": "Our DFT code, after the semilocal runs in VASP 6.6.1, with our own scripts for the search, the relaxations and the size correction", "known_error": "As it's run here, against 45 measured levels of 3d metals on a site (19 in Si or Ge), this method was 0.18 eV off on average, or 16% of the gap (101% at worst), where guessing mid-gap is 24% off. Any that it didn't find in the gap (7) count as at its edge. That missed our pass mark, since it often mistook the change from one guest to another. As it's run here, 30 levels of 3d metals were 0.18 eV from measured ones on average, or 21% of their mean depth. Any that it didn't find in the gap (5) count as at its edge. The tests of the method as it's run here weren't blind: the calculation, and our rules for which values count, were refined after results on those cases had been seen, though nothing was fitted to them."}, "values": {"host_band_gap_eV": 2.86, "stable_charges": [2, 0, -1, -2], "further_charges_may_be_stable": true, "transition_levels": [{"charges": "+2/0", "above_valence_band_eV": 0.41, "below_conduction_band_eV": 2.45}, {"charges": "0/-1", "above_valence_band_eV": 0.75, "below_conduction_band_eV": 2.11}, {"charges": "-1/-2", "above_valence_band_eV": 2.38, "below_conduction_band_eV": 0.48}], "capture_of_a_carrier": {"charge_before": 0, "captures": "electron", "zero_phonon_line_eV": 2.11, "relaxation_energy_eV": 1.0, "mean_phonon_energy_meV": 47, "huang_rhys_factor": 21.2, "classical_barrier_to_nonradiative_capture_eV": 0.3, "emission_peak_if_radiative_eV": 1.1, "emission_width_at_300_K_eV": 0.6}}}, "DD-RSH-CAM": {"method": {"name": "DD-RSH-CAM supercell at one k-point, with the atoms relaxed from where r²SCAN left them after a search in PBEsol, and also from where the other hybrid did, and from the structures that were supplied afterwards, and corrected for its size, with r²SCAN's changes of energy in a larger supercell of 144 atoms", "program": "Our DFT code, after the semilocal runs in VASP 6.6.1, with our own scripts for the search, the relaxations and the size correction", "known_error": "As it's run here, against 42 measured levels of 3d metals on a site (19 in Si or Ge), this method was 0.23 eV off on average, or 19% of the gap (89% at worst), where guessing mid-gap is 24% off. Any that it didn't find in the gap (7) count as at its edge. That missed our pass mark, since it often mistook the change from one guest to another. It gave no value for 3 more. As it's run here, 27 levels of 3d metals were 0.44 eV from measured ones on average, or 51% of their mean depth. We count that as a miss. Any that it didn't find in the gap (7) count as at its edge. It gave no value for 3 more, which may be the harder ones. The tests of the method as it's run here weren't blind: the calculation, and our rules for which values count, were refined after results on those cases had been seen, though nothing was fitted to them."}, "values": {"host_band_gap_eV": 4.14, "stable_charges": [2, 1, 0, -1, -2], "further_charges_may_be_stable": true, "transition_levels": [{"charges": "+2/+1", "above_valence_band_eV": 0.92, "below_conduction_band_eV": 3.22}, {"charges": "+1/0", "above_valence_band_eV": 1.55, "below_conduction_band_eV": 2.59}, {"charges": "0/-1", "above_valence_band_eV": 2.01, "below_conduction_band_eV": 2.13}, {"charges": "-1/-2", "above_valence_band_eV": 2.82, "below_conduction_band_eV": 1.32}], "capture_of_a_carrier": {"charge_before": 0, "captures": "electron", "zero_phonon_line_eV": 2.13, "relaxation_energy_eV": 1.24, "mean_phonon_energy_meV": 49, "huang_rhys_factor": 25.3, "classical_barrier_to_nonradiative_capture_eV": 0.16, "emission_peak_if_radiative_eV": 0.9, "emission_width_at_300_K_eV": 0.67}}}}, "agreement": "The functionals r²SCAN, HSE06 and DD-RSH-CAM agree that this defect can turn positive (a donor level) or negative (an acceptor level), but not on its charges: in r²SCAN it is stable at a charge of +1, 0 and −1; in HSE06 at +2, 0, −1 and −2; in DD-RSH-CAM at +2, +1, 0, −1 and −2. A level counts here however deep it is, and needn't dope the crystal. Further charges may be stable in each. Of the levels that can be compared, (0/−1) differs most: r²SCAN, HSE06 and DD-RSH-CAM put it 36%, 26% and 49% of the way up their gaps, and differ by 23% of the gap. These results aren't independent: they share the structures that were supplied, the hybrids otherwise start from r²SCAN's structures and spins, or from each other's, and try no other charge, and r²SCAN takes HSE06's band edges. At a charge of +1 their spins differ, with a net moment of 0 μB in r²SCAN, 4 μB in HSE06 and 4 μB in DD-RSH-CAM. At a charge of 0 their spins differ, with a net moment of 1 μB in r²SCAN, 3 μB in HSE06 and 3 μB in DD-RSH-CAM.", "formation_energy_from_the_elements_in_mid_gap": {"about": "The guest comes from its element at 0 K, and any atom that it replaces returns to its own, so no compound limits their chemical potentials. The Fermi level is in the middle of HSE06's gap, and each method has its own lowest charge there. The elements have r²SCAN's structures and magnetic orders in each method, but for weak moments and moves worth under 0.05 eV, and any change that r²SCAN found in a larger supercell is added in each. Unless it's noted otherwise, the r²SCAN and rev-vdW-DF2 values are VASP's, shifted by our DFT code's difference from it on single points in r²SCAN. The HSE06 value comes from the same code and supercells as its levels, with no dispersion forces. The rev-vdW-DF2 value comes from single points in VASP on r²SCAN's structures and spins, at each charge within 0.5 eV of the lowest in r²SCAN. HSE06's and rev-vdW-DF2's formation energies haven't been checked against measurements.", "r²SCAN": {"program": "VASP, shifted towards our DFT code", "charge": -1, "energy_eV": 5.82}, "HSE06": {"program": "our DFT code", "charge": -1, "energy_eV": 6.0, "by_charge_with_fermi_level_at_valence_band_top_eV": {"+2": 5.86, "0": 6.68, "−1": 7.43, "−2": 9.82}}, "rev-vdW-DF2": {"program": "VASP, shifted towards our DFT code", "charge": -1, "energy_eV": 5.68}, "agreement": {"on_the_sign": "they agree", "spread_eV": 0.32, "spread_as_percent_of_the_mean_size": 5}}, "explaining_quantities": {"about": "These are for the first supercell, and the charges that came out stable, except those whose energy is only an estimate. Each functional relaxes from the last one's structure, and stops once it's predicted to gain under 8 meV more (16 in r²SCAN, after its first step), so distances may be a few hundredths of an Å off its own minimum, or still the last one's. One k-point can split bonds that should be equal, by as much as 6% for a soft centre in a narrow gap, and so a splitting of that size doesn't show a real distortion. A guest's move off its site may be false too. Orbitals are Kohn–Sham ones at the supercell's one k-point, which misses the band edges, and count from that functional's own valence-band top with no correction for the cell's charge, so they aren't transition levels. The nearest atoms needn't all be bonded.", "host_band_edges_on_r²SCAN's_structure_with_the_mean_potentials_aligned": {"r²SCAN": {"valence_band_top_eV": 0.0, "conduction_band_bottom_eV": 1.8}, "HSE06": {"valence_band_top_eV": -0.92, "conduction_band_bottom_eV": 1.93}}, "host_static_permittivity_in_r²SCAN_principal_values": [9.6, 12.0, 12.0], "r²SCAN": {"moments_and_shares": "within VASP's atomic spheres", "nearest_atoms_of_the_replaced_atom_Å": {"O": [2.06, 2.06, 2.07, 2.07, 2.07, 2.07]}, "by_charge": {"+1": {"nearest_atoms_Å": {"O": [1.95, 1.95, 1.95, 1.96, 1.96, 1.96]}, "guest_off_its_site_Å": 0.0, "largest_move_of_a_host_atom_Å": 0.12, "the_cell's_moment_μB": 0, "highest_filled_orbital": {"eV": -0.1, "percent_on_the_guest": 0}, "lowest_empty_orbital": {"eV": 0.07, "percent_on_the_guest": 32}}, "0": {"no_atom_moved_in_this_functional": true, "nearest_atoms_Å": {"O": [1.92, 1.92, 1.98, 1.98, 2.03, 2.03]}, "guest_off_its_site_Å": 0.0, "largest_move_of_a_host_atom_Å": 0.14, "the_cell's_moment_μB": 1, "moment_on_the_guest_μB": 0.49, "highest_filled_orbital": {"eV": -0.05, "percent_on_the_guest": 0}, "lowest_empty_orbital": {"eV": 0.16, "percent_on_the_guest": 33}}, "-1": {"no_atom_moved_in_this_functional": true, "nearest_atoms_Å": {"O": [2.02, 2.02, 2.02, 2.02, 2.02, 2.03]}, "guest_off_its_site_Å": 0.0, "largest_move_of_a_host_atom_Å": 0.05, "the_cell's_moment_μB": 2, "moment_on_the_guest_μB": 1.0, "highest_filled_orbital": {"eV": 0.07, "percent_on_the_guest": 0}, "lowest_empty_orbital": {"eV": 1.48, "percent_on_the_guest": 56}}}}, "HSE06": {"moments_and_shares": "Hirshfeld's and Voronoi's, in our DFT code", "nearest_atoms_of_the_replaced_atom_Å": {"O": [2.06, 2.06, 2.06, 2.06, 2.06, 2.06]}, "by_charge": {"+2": {"nearest_atoms_Å": {"O": [1.82, 1.87, 1.98, 2.01, 2.18, 2.26]}, "guest_off_its_site_Å": 0.36, "largest_move_of_a_host_atom_Å": 1.26, "the_cell's_moment_μB": 1, "moment_on_the_guest_μB": 1.0, "highest_filled_orbital": {"eV": -0.17, "percent_on_the_guest": 0}, "lowest_empty_orbital": {"eV": 1.98, "percent_on_the_guest": 48}}, "0": {"nearest_atoms_Å": {"O": [1.95, 2.01, 2.01, 2.01, 2.03, 2.07]}, "guest_off_its_site_Å": 0.08, "largest_move_of_a_host_atom_Å": 0.12, "the_cell's_moment_μB": 3, "moment_on_the_guest_μB": 1.11, "highest_filled_orbital": {"eV": -0.05, "percent_on_the_guest": 0}, "lowest_empty_orbital": {"eV": 1.68, "percent_on_the_guest": 1}}, "-1": {"nearest_atoms_Å": {"O": [2.02, 2.02, 2.02, 2.02, 2.02, 2.03]}, "guest_off_its_site_Å": 0.0, "largest_move_of_a_host_atom_Å": 0.05, "the_cell's_moment_μB": 2, "moment_on_the_guest_μB": 1.11, "highest_filled_orbital": {"eV": 0.07, "percent_on_the_guest": 0}, "lowest_empty_orbital": {"eV": 2.86, "percent_on_the_guest": 53}}, "-2": {"nearest_atoms_Å": {"O": [2.03, 2.03, 2.1, 2.1, 2.16, 2.16]}, "guest_off_its_site_Å": 0.0, "largest_move_of_a_host_atom_Å": 0.1, "the_cell's_moment_μB": 1, "moment_on_the_guest_μB": 0.81, "highest_filled_orbital": {"eV": 1.22, "percent_on_the_guest": 45}, "lowest_empty_orbital": {"eV": 4.02, "percent_on_the_guest": 1}}}}, "DD-RSH-CAM": {"moments_and_shares": "Hirshfeld's and Voronoi's, in our DFT code", "nearest_atoms_of_the_replaced_atom_Å": {"O": [2.06, 2.06, 2.06, 2.06, 2.07, 2.07]}, "by_charge": {"+2": {"nearest_atoms_Å": {"O": [1.8, 1.84, 1.96, 2.01, 2.22, 2.28]}, "guest_off_its_site_Å": 0.41, "largest_move_of_a_host_atom_Å": 1.28, "the_cell's_moment_μB": 1, "moment_on_the_guest_μB": 1.32, "highest_filled_orbital": {"eV": -0.16, "percent_on_the_guest": 0}, "lowest_empty_orbital": {"eV": 4.1, "percent_on_the_guest": 3}}, "+1": {"nearest_atoms_Å": {"O": [1.99, 1.99, 1.99, 1.99, 1.99, 1.99]}, "guest_off_its_site_Å": 0.0, "largest_move_of_a_host_atom_Å": 0.15, "the_cell's_moment_μB": 4, "moment_on_the_guest_μB": 1.38, "highest_filled_orbital": {"eV": -0.1, "percent_on_the_guest": 0}, "lowest_empty_orbital": {"eV": 3.85, "percent_on_the_guest": 1}}, "0": {"nearest_atoms_Å": {"O": [1.93, 2.0, 2.01, 2.01, 2.02, 2.07]}, "guest_off_its_site_Å": 0.1, "largest_move_of_a_host_atom_Å": 0.14, "the_cell's_moment_μB": 3, "moment_on_the_guest_μB": 1.38, "highest_filled_orbital": {"eV": -0.01, "percent_on_the_guest": 0}, "lowest_empty_orbital": {"eV": 4.09, "percent_on_the_guest": 1}}, "-1": {"nearest_atoms_Å": {"O": [2.01, 2.01, 2.02, 2.02, 2.02, 2.02]}, "guest_off_its_site_Å": 0.0, "largest_move_of_a_host_atom_Å": 0.05, "the_cell's_moment_μB": 2, "moment_on_the_guest_μB": 1.39, "highest_filled_orbital": {"eV": 0.1, "percent_on_the_guest": 0}, "lowest_empty_orbital": {"eV": 5.18, "percent_on_the_guest": 40}}, "-2": {"nearest_atoms_Å": {"O": [2.07, 2.06, 2.12, 2.12, 2.19, 2.19]}, "guest_off_its_site_Å": 0.0, "largest_move_of_a_host_atom_Å": 0.13, "the_cell's_moment_μB": 1, "moment_on_the_guest_μB": 0.9, "highest_filled_orbital": {"eV": 0.65, "percent_on_the_guest": 19}, "lowest_empty_orbital": {"eV": 5.38, "percent_on_the_guest": 1}}}}}, "structure": {"host": {"relaxed_in": "r²SCAN", "relaxed_by": "our DFT code", "cell": {"a": 4.759, "c": 3.201}, "sites": [["Sn", "2a", 0, 0, 0], ["O", "4f", 0.3059, 0.3059, 0]], "starting_structure": "a measured one from the Crystallography Open Database"}, "defect_in_r²SCAN": {"supercell_vectors_Å": [[9.519, 0.0, 0.0], [0.0, 9.519, 0.0], [0.0, 0.0, 9.603]], "the_16_nearest_atoms_from_the_guest_by_charge_Å": {"+1": [["O", -0.88, 0.88, -1.5], ["O", 0.88, -0.87, 1.5], ["O", -0.89, 0.88, 1.5], ["O", 0.88, -0.89, -1.5], ["O", 1.39, 1.39, 0.0], ["O", -1.39, -1.39, 0.0], ["Sn", 0.0, 0.0, -3.18], ["Sn", 0.0, 0.0, 3.18], ["O", 1.47, -3.32, 0.0], ["O", -1.46, 3.32, 0.0], ["O", -3.32, 1.47, 0.0], ["O", 3.32, -1.46, 0.0], ["Sn", -2.35, -2.35, -1.61], ["Sn", 2.35, 2.35, -1.61], ["Sn", -2.35, -2.35, 1.61], ["Sn", 2.35, 2.35, 1.61]], "0": [["O", -0.86, 0.86, -1.48], ["O", 0.87, -0.86, 1.48], ["O", 1.4, 1.4, 0.0], ["O", -1.4, -1.4, 0.0], ["O", 0.92, -0.91, -1.56], ["O", -0.92, 0.91, 1.56], ["Sn", -0.02, 0.02, 3.17], ["Sn", 0.02, -0.02, -3.17], ["O", 1.47, -3.33, -0.01], ["O", -1.47, 3.33, 0.01], ["O", -3.33, 1.47, 0.01], ["O", 3.33, -1.47, -0.01], ["Sn", -2.34, -2.34, 1.59], ["Sn", 2.34, 2.34, -1.59], ["Sn", -2.34, -2.34, -1.59], ["Sn", 2.34, 2.34, 1.59]], "-1": [["O", 1.42, 1.43, 0.0], ["O", 0.91, -0.9, 1.56], ["O", -0.91, 0.9, -1.56], ["O", -1.42, -1.43, 0.0], ["O", -0.91, 0.9, 1.56], ["O", 0.91, -0.91, -1.57], ["Sn", 0.0, 0.0, 3.16], ["Sn", 0.0, 0.0, -3.16], ["O", -1.47, 3.33, 0.0], ["O", 1.47, -3.33, 0.0], ["O", 3.33, -1.48, 0.0], ["O", -3.33, 1.47, 0.0], ["Sn", 2.34, 2.34, 1.58], ["Sn", 2.34, 2.34, -1.58], ["Sn", -2.34, -2.34, 1.58], ["Sn", -2.34, -2.35, -1.58]]}}}, "notes": {"on all the methods": ["Charges from +2 to −3 were calculated, in a supercell of 72 atoms whose images lie 9.5 Å apart. There, at one mean-value k-point, away from Γ, VASP relaxed 38 defect structures with PBEsol, and then, with r²SCAN, the best at each charge that the defect held. A relaxation stops, often at its first step in the second functional, once it is predicted to gain under 4 meV more in the first or 8 meV in the second (16 after its first step), and that gain is counted. One that runs out of steps may have up to 50 meV left. The size correction (after Kumagai and Oba) uses a static permittivity of 9.6 to 12.0 by axis. Of the structures in PBEsol, 16 began from random distortions, at charges of +1, 0, −1 and −2. Where PBEsol left other forms near the best there, the lowest few were relaxed in r²SCAN too. That stage found no clearly lower state that is counted. After all that, two more structures were supplied, since other runs of ours suggested a lower state or a further stable charge. At +2 there was one from a separate search of ours for the same defect, in r²SCAN and HSE06, whose moves of the atoms were copied from a wider supercell. At +1 there was one that we had relaxed from the structure that was supplied at the next charge. Each was relaxed in r²SCAN in the first supercell and, if it was sound there, in the larger one, which decides. At +2 it gave the only state that the defect holds by itself in r²SCAN. At +1 it gave no clearly lower state that is counted in r²SCAN. This study's search in PBEsol hadn't reached +2.", "Only the nearest neighbours are listed, so longer bonds may be left out.", "Every value leaves out spin–orbit coupling, which in r²SCAN hardly changes the host's gap.", "The host was relaxed with its symmetry kept. On a coarser k-mesh that both codes took, VASP's gap with the supercell's PAW files differs from our DFT code's in HSE06 by −0.016 eV (−0.5%), and in DD-RSH-CAM by −0.038 eV (−0.9%).", "DD-RSH-CAM's share of exact exchange comes from the electronic permittivity in r²SCAN, and wasn't made self-consistent. Fitted to the screening in the random-phase approximation on r²SCAN's bands, its inverse range is 1.46 Å⁻¹.", "The search can still miss a lower structure. In 91 settled defects of a random sample, twelve further random starting structures at each charge that they held lowered the least energy at some Fermi level by over 0.1 eV in 11, in r²SCAN's first supercell. The median of those falls was 0.4 eV (17% of the gap), and the largest 1.9 eV. Counting unstable charges too, 27 of 424 states fell by over 0.1 eV. This record's values include no such further random structures.", "To scale any error here, 0.1 eV is 3.5% of this crystal's gap in HSE06. The tests and other runs of ours that the methods' notes cite mostly used earlier builds of the programs."], "on r²SCAN": ["Aligned by the mean electrostatic potential, HSE06's valence-band top lies 0.92 eV below r²SCAN's, and its conduction-band bottom 0.13 eV above r²SCAN's, whose gap is 1.80 eV with the supercell's settings. Unless it is said below, a deep level stays put while those edges move, so its depth changes by that edge's shift.", "With r²SCAN, VASP also relaxed the states that are stable or nearly so in a larger supercell, of 144 atoms whose images lie 13.5 Å apart, and corrected them likewise. That changed their energies by +0.07 eV at +2, +0.06 eV at +1, +0.02 eV at 0, +0.02 eV at −1 and +0.08 eV at −2. The results include those changes, while the structures and the relaxation that follows a capture are the first cell's. Any other charge takes the change of the nearest one that was repeated. Counting from the valence-band top, the first cell alone gave (+1/0) at 0.71 eV; (0/−1) at 1.03 eV.", "At a charge of −1, with two unpaired electrons and 52% of the atoms' spin on one Cu, it has 6 O at 2.02 Å, where Sn had 6 O at 2.06 Å. At a charge of 0, with one unpaired electron and 47% of the atoms' spin on one Cu, it has 6 O at 1.92 to 2.03 Å, where Sn had 6 O at 2.06 Å. At a charge of +1, it has 6 O at 1.95 Å, where Sn had 6 O at 2.06 Å.", "At a charge of 0 the defect can capture an electron from the conduction-band bottom, which frees 1.82 eV. The atoms then move, by 1.0 amu^½ Å in mass-weighted distance, and give 0.59 eV to phonons, so the emission peaks at 1.23 eV. Of that relaxation, 0.28 eV is the correction for the cell's size, mostly for the ions' polarisation beyond it. The motion and its forces are only those within the cell. By the forces that set off that motion, the phonons' mean energy is 70 meV, and so the Huang–Rhys factor is 8.5. That makes the band 0.48 eV wide at half its height in the cold, and 0.51 eV at 300 K. The two states' parabolas cross 0.64 eV up, which is the classical barrier to capture without light. Any error in HSE06's gap passes into these energies. Stiff modes rule the phonons' mean energy, so the Huang–Rhys factor is a lower bound. This isn't the light of a transition within Cu's own d or f shells, which wasn't calculated. In our tests of an earlier version of this method in GaN, emission peaks were 0.15 to 0.9 eV too low, or 4 to 26% of its gap.", "Where Cu has a partly filled d or f shell, its levels are less sure, since r²SCAN misplaces such a shell.", "With the Fermi level at the valence-band top, the formation energy is 11.93 eV at a charge of −3. By these runs that charge is never stable, and in a larger cell the defect may not keep it.", "O₂ is taken as no richer than at 1000 K and 1 bar, and all else is at 0 K.", "At a charge of +2, where it isn't stable, the last carriers may be the band's own, which only so small a cell holds near the defect. The level (+1/0) lies inside r²SCAN's own valence band, and would leave the gap if it moved with that edge to HSE06's. HSE06 often makes so wide a gap too narrow, by a few tenths of an eV or, in the widest, by over 2 eV, so levels may lie further from one edge or both than is given, and one just inside the true gap may be missed. The edges' error also passes into the formation energies of charged states, and of those with a shallow or localised carrier.", "The search was cut short on the side of more positive charges, so one that isn't counted may be stable near the valence band.", "The chemical potentials rest on energies at 0 K in r²SCAN, by our DFT code, of the elements, the host and any competing phases, each relaxed within its symmetry and searched for lower magnetic states in small cells. Those phases were picked from lists of known and predicted crystals by earlier calculations and learned potentials' estimates, so one may have been missed. Unmeasured cells that seem to be only the host with a little of the guest weren't counted."], "on HSE06": ["Our DFT code then relaxed the perfect cell and nine of the defect's structures in HSE06, on the same lattice. The perfect cell's atoms hardly moved. The valence-band top and the gap of 2.86 eV are HSE06's by our DFT code for the crystal's own cell, whose atoms were relaxed likewise, but on a k-mesh and with its symmetry kept. That widened the gap by 0.01 eV.", "At each structure's end our DFT code searched for a lower electronic state, with the net spin free. The atoms were held in that search, so it can miss a state that is lower only once they have moved. At a charge of +1 the state that counts is that search's, with four unpaired electrons, and lies 0.11 eV below the state with two unpaired electrons from which the search began, which is part of its gain on relaxing. At a charge of −3 it found a state 0.38 eV lower, with a net moment of 0.0 μB, which isn't counted, since a carrier is in a band or a wide orbital there, which gains too much by exchange with itself in so small a cell.", "At a charge of +1 the defect was also relaxed from the structure and spin that it has in DD-RSH-CAM, which gave the state that counts, whose gain on relaxing is from there. At a charge of 0 the defect was also relaxed from the structure and spin that it has in DD-RSH-CAM, which gave the state that counts, whose gain on relaxing is from there. Last, this hybrid relaxed the defect straight from each supplied structure. At +2 that gave the state that counts, whose gain on relaxing is from there. At +1 that gave no clearly lower state that is counted.", "With r²SCAN, VASP also relaxed the states that are stable or nearly so in a larger supercell, of 144 atoms whose images lie 13.5 Å apart, and corrected them likewise. That changed their energies by +0.07 eV at +2, +0.06 eV at +1, +0.02 eV at 0, +0.02 eV at −1 and +0.08 eV at −2. HSE06 wasn't run in that cell, and its energies at those charges are given the same changes. Any other charge takes the change of the nearest one that was repeated.", "As the Fermi level rises through the gap, the defect's charge goes from +2 to 0, then −1, then −2. (+2/0) lies 0.41 eV above the valence-band top and 2.45 eV below the conduction-band bottom. It takes more than one electron at once (negative U), and there the charge +1 lies 0.18 eV higher. (0/−1) lies 0.75 eV above the valence-band top and 2.11 eV below the conduction-band bottom. (−1/−2) lies 2.38 eV above the valence-band top and 0.48 eV below the conduction-band bottom.", "Counting from the valence-band top, the study from r²SCAN's energies, in HSE06's gap of 2.85 eV on r²SCAN's structure, has (+1/0) at 0.66 eV; (0/−1) at 1.04 eV.", "At a charge of −2, with one unpaired electron and 81% of the atoms' spin on one Cu, it has 6 O at 2.03 to 2.16 Å, where Sn had 6 O at 2.06 Å. At a charge of −1, with two unpaired electrons and 55% of the atoms' spin on one Cu, it has 6 O at 2.02 Å, where Sn had 6 O at 2.06 Å. At a charge of 0, with three unpaired electrons and 68% of the atoms' spin on one Cu and one O, it has 6 O at 1.95 to 2.07 Å, where Sn had 6 O at 2.06 Å. At a charge of +2, with one unpaired electron and 54% of the atoms' spin on one Cu and one O, it has 6 O at 1.82 to 2.26 Å, where Sn had 6 O at 2.06 Å, and lies 0.4 Å off the site, and one O atom has moved 1.3 Å off its site, and two O have formed a bond of 1.31 Å.", "The defect's own relaxation in HSE06 gained 0.43 eV at +2, 0.13 eV at +1, 0.01 eV at 0, 0.00 eV at −1, 0.02 eV at −2 and 0.12 eV at −3.", "At a charge of 0 the defect can capture an electron from the conduction-band bottom, which frees 2.11 eV. The atoms then move, by 2.6 amu^½ Å in mass-weighted distance, and give 1.00 eV to phonons, so the emission peaks at 1.10 eV. Of that relaxation, 0.31 eV is the correction for the cell's size, mostly for the ions' polarisation beyond it. The motion and its forces are only those within the cell. By the forces that set off that motion, the phonons' mean energy is 47 meV, and so the Huang–Rhys factor is 21. That makes the band 0.51 eV wide at half its height in the cold, and 0.60 eV at 300 K. The two states' parabolas cross 0.30 eV up, which is the classical barrier to capture without light. Any error in HSE06's gap passes into these energies. Stiff modes rule the phonons' mean energy, so the Huang–Rhys factor is a lower bound. This isn't the light of a transition within Cu's own d or f shells, which wasn't calculated. This hybrid's light, as it's calculated here, wasn't checked against measurement.", "Where Cu has a partly filled d or f shell, its levels are less sure, since its starting structures and spins come mostly from semilocal functionals, and a hybrid too can misplace such a shell. The study stops at a charge of +2, though the defect may have more electrons to lose. So a level may be missing where the Fermi level is low.", "In the study in r²SCAN, the last hole at a charge of +2 is bound hardly more deeply, if at all, than one that traps itself in the perfect crystal, which gains 0.19 eV with its self-interaction avoided. So it may belong or pass to the host, and that charge may not be stable. HSE06 often makes so wide a gap too narrow, by a few tenths of an eV or, in the widest, by over 2 eV, so levels may lie further from one edge or both than is given, and one just inside the true gap may be missed.", "The search can miss holes that are trapped on separate anions, and the hybrid was given a further start for them only where its notes say so, on one choice of atoms. So a state with several holes may lie lower than any here, by some tenths of an eV or more, which would move or add levels on the valence band's side.", "At a charge of +2, some of the holes are in a bond between the host's own O atoms. In HSE06 the lowest such bond that we found in the perfect crystal, calculated likewise, has its own level (+2/0) 0.28 eV below the valence-band top. To move two of the defect's holes into one far away would cost 1.39 eV at +2."], "on DD-RSH-CAM": ["Our DFT code then relaxed the perfect cell and nine of the defect's structures in DD-RSH-CAM, on the same lattice. The perfect cell's atoms moved by up to 0.01 Å, which gained 0.02 eV, and the defect's structures were given the same moves beforehand. The valence-band top and the gap of 4.14 eV are DD-RSH-CAM's by our DFT code for the crystal's own cell, whose atoms were relaxed likewise, but on a k-mesh and with its symmetry kept. That widened the gap by 0.02 eV. DD-RSH-CAM's share of exact exchange falls from 100% at short range to 24% at long range, which is the inverse of the crystal's electronic permittivity, and is half way between at 0.3 Å.", "At each structure's end our DFT code searched for a lower electronic state, with the net spin free. The atoms were held in that search, so it can miss a state that is lower only once they have moved. At a charge of +1 the state that counts is that search's, with four unpaired electrons, and lies 3.44 eV below the state with no net spin from which the search began, which is part of its gain on relaxing. At a charge of 0 the state that counts is that search's, with three unpaired electrons, and lies 0.08 eV below the state with one unpaired electron from which the search began, which is part of its gain on relaxing. At a charge of −3 it found a state 0.92 eV lower, with a net moment of 0.0 μB, which isn't counted, since a carrier is in a band or a wide orbital there, which gains too much by exchange with itself in so small a cell.", "At a charge of +1 the defect was also relaxed from the structure and spin that it has in HSE06, which gave the state that counts, whose gain on relaxing is from there. At a charge of 0 the defect was also relaxed from the structure and spin that it has in HSE06, which gave no clearly lower state that it holds tightly. Last, this hybrid relaxed the defect straight from each supplied structure. At +2 that gave the state that counts, whose gain on relaxing is from there. At +1 that gave no clearly lower state that is counted.", "With r²SCAN, VASP also relaxed the states that are stable or nearly so in a larger supercell, of 144 atoms whose images lie 13.5 Å apart, and corrected them likewise. That changed their energies by +0.07 eV at +2, +0.06 eV at +1, +0.02 eV at 0, +0.02 eV at −1 and +0.08 eV at −2. DD-RSH-CAM wasn't run in that cell, and its energies at those charges are given the same changes. Any other charge takes the change of the nearest one that was repeated.", "As the Fermi level rises through the gap, the defect's charge goes from +2 to +1, then 0, then −1, then −2. (+2/+1) lies 0.92 eV above the valence-band top and 3.22 eV below the conduction-band bottom. (+1/0) lies 1.55 eV above the valence-band top and 2.59 eV below the conduction-band bottom. (0/−1) lies 2.01 eV above the valence-band top and 2.13 eV below the conduction-band bottom. (−1/−2) lies 2.82 eV above the valence-band top and 1.32 eV below the conduction-band bottom.", "Counting from the valence-band top, the study from r²SCAN's energies, in HSE06's gap of 2.9 eV, has (+1/0) at 0.66 eV; (0/−1) at 1.04 eV. That puts (+1/0) 2.19 eV and (0/−1) 1.82 eV below HSE06's conduction-band bottom.", "At a charge of −2, with one unpaired electron and 90% of the atoms' spin on one Cu, it has 6 O at 2.06 to 2.19 Å, where Sn had 6 O at 2.06 Å. At a charge of −1, with two unpaired electrons and 69% of the atoms' spin on one Cu, it has 6 O at 2.02 Å, where Sn had 6 O at 2.06 Å. At a charge of 0, with three unpaired electrons and 78% of the atoms' spin on one Cu and one O, it has 6 O at 1.93 to 2.07 Å, where Sn had 6 O at 2.06 Å. At a charge of +1, with four unpaired electrons and 83% of the atoms' spin on one Cu and two O, it has 6 O at 1.99 Å, where Sn had 6 O at 2.06 Å. At a charge of +2, with one unpaired electron and 65% of the atoms' spin on one Cu and one O, it has 5 O at 1.80 to 2.22 Å, where Sn had 6 O at 2.06 Å (of which 1 O is now 2.28 Å away), and lies 0.4 Å off the site, and one O atom has moved 1.3 Å off its site, and two O have formed a bond of 1.30 Å.", "The defect's own relaxation in DD-RSH-CAM gained 0.49 eV at +2, 3.45 eV at +1, 0.88 eV at 0, 0.01 eV at −1, 0.07 eV at −2 and 0.53 eV at −3.", "At a charge of 0 the defect can capture an electron from the conduction-band bottom, which frees 2.13 eV. The atoms then move, by 2.9 amu^½ Å in mass-weighted distance, and give 1.24 eV to phonons, so the emission peaks at 0.90 eV. Of that relaxation, 0.33 eV is the correction for the cell's size, mostly for the ions' polarisation beyond it. The motion and its forces are only those within the cell. By the forces that set off that motion, the phonons' mean energy is 49 meV, and so the Huang–Rhys factor is 25. That makes the band 0.58 eV wide at half its height in the cold, and 0.67 eV at 300 K. The two states' parabolas cross 0.16 eV up, which is the classical barrier to capture without light. Any error in DD-RSH-CAM's gap passes into these energies. Stiff modes rule the phonons' mean energy, so the Huang–Rhys factor is a lower bound. This isn't the light of a transition within Cu's own d or f shells, which wasn't calculated. This hybrid's light, as it's calculated here, wasn't checked against measurement.", "Where Cu has a partly filled d or f shell, its levels are less sure, since its starting structures and spins come mostly from semilocal functionals, and a hybrid too can misplace such a shell. The study stops at a charge of +2, though the defect may have more electrons to lose. So a level may be missing where the Fermi level is low.", "In the study in r²SCAN, the last hole at a charge of +2 is bound hardly more deeply, if at all, than one that traps itself in the perfect crystal, which gains 0.19 eV with its self-interaction avoided. So it may belong or pass to the host, and that charge may not be stable. In our tests on oxides of Zn, Cd or main-group metals, DD-RSH-CAM's gap was usually wider than the measured one, in nine of them by 0.7 eV on average. So this gap may be too wide, and levels may lie nearer one edge or both than is given.", "The search can miss holes that are trapped on separate anions, and the hybrid was given a further start for them only where its notes say so, on one choice of atoms. So a state with several holes may lie lower than any here, by some tenths of an eV or more, which would move or add levels on the valence band's side.", "At a charge of +2, some of the holes are in a bond between the host's own O atoms. In DD-RSH-CAM the lowest such bond that we found in the perfect crystal, calculated likewise, has its own level (+2/0) 0.72 eV above the valence-band top. To move two of the defect's holes into one far away would cost 1.02 eV at +2."]}, "run_times": ["HSE06 single point, with a search for lower states, in our DFT code (72 atoms): 282 s on 8 vCPUs (AMD EPYC).", "HSE06 relaxation, with a search for lower states, in our DFT code (72 atoms): 135 s on 8 vCPUs (AMD EPYC).", "HSE06 band edges of the host in our DFT code (6 atoms): 7 s on 16 vCPUs (AMD EPYC).", "HSE06 relaxation of the host's own cell in our DFT code (6 atoms): 16 s on 8 vCPUs (AMD EPYC).", "HSE06 band edges of the host in our DFT code (6 atoms): 15 s on 8 vCPUs (AMD EPYC).", "HSE06 relaxation, with a search for lower states, in our DFT code, 7 runs (72 atoms): 19 to 48 s each on one H200.", "DD-RSH-CAM single point, with a search for lower states, in our DFT code (72 atoms): 334 s on 8 vCPUs (AMD EPYC).", "DD-RSH-CAM relaxation, with a search for lower states, in our DFT code (72 atoms): 217 s on 8 vCPUs (AMD EPYC).", "DD-RSH-CAM band edges of the host in our DFT code (6 atoms): 11 s on 16 vCPUs (AMD EPYC).", "DD-RSH-CAM relaxation of the host's own cell in our DFT code (6 atoms): 16 s on 8 vCPUs (AMD EPYC).", "DD-RSH-CAM band edges of the host in our DFT code (6 atoms): 15 s on 8 vCPUs (AMD EPYC).", "DD-RSH-CAM relaxation, with a search for lower states, in our DFT code, 7 runs (72 atoms): 32 to 112 s each on one H200.", "HSE06 relaxation, with a search for lower states, in our DFT code, 2 runs (72 atoms): 26 to 44 s each on one H100.", "HSE06 single point, with a search for lower states, in our DFT code (72 atoms): 32 s on one H200.", "DD-RSH-CAM relaxation, with a search for lower states, in our DFT code, 2 runs (72 atoms): 71 to 82 s each on one H100.", "DD-RSH-CAM single point, with a search for lower states, in our DFT code (72 atoms): 27 s on one H200.", "HSE06 single point of a reference in our DFT code, 2 runs (1 to 2 atoms): 22 to 38 s each on 8 vCPUs (AMD EPYC).", "r²SCAN single point, with a search for lower states, in our DFT code, 4 runs (72 atoms): 32 to 96 s each on 8 vCPUs (AMD EPYC).", "r²SCAN single point of a reference in our DFT code, 2 runs (1 to 2 atoms): 3 to 4 s each on 8 vCPUs (AMD EPYC)."]}